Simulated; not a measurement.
{"formula": "Ce2NdTb3N6", "space_group": "C2/m", "property": "band gap", "method": {"name": "HSE06, without phonons or spin–orbit coupling", "program": "our DFT code", "known_error": "In our tests HSE06 left no gap in two magnets that are measured to have one of about 1 eV or more."}, "notes": ["The calculation keeps the crystal's symmetry, so it could miss a gap that needs orbitals or charges to order, or atoms to pair.", "The remaining notes are on the crystal's structure and ground state.", "Nd and Tb are calculated as trivalent, with their 4f electrons held in the core, so those moments and levels are left out. Their PAW files are pslibrary's, regenerated with an added f projector that was set by agreement with VASP.", "r²SCAN leaves the 4f electron of trivalent Ce at the Fermi level, which can make an insulator a metal. A partly filled 4f shell has several states in r²SCAN, and a calculation can end in one that is up to 0.1 eV per atom above the lowest.", "r²SCAN can give a metal moments that are too large, or that the real one lacks, and can choose the wrong order."], "caution": "The crystal's structure or ground state is in some doubt; see the notes after the results.", "values": {"band_gap_eV": 0.0, "sizes_of_the_largest_moments_within_atomic_spheres_μB": {"Ce": 0.78}}, "structure": {"cell": {"a": 6.133, "b": 10.622, "c": 6.143, "beta": 109.45}, "sites": [["Ce", "4g", 0, 0.3333, 0], ["Nd", "2a", 0, 0, 0], ["Tb", "2d", 0, 0.5, 0.5], ["Tb", "4h", 0, 0.167, 0.5], ["N", "4i", 0.255, 0, 0.7438], ["N", "8j", 0.245, 0.3296, 0.7459]], "relaxed_in": "r²SCAN", "starting_structure": "a calculated one from the Alexandria database"}, "ground_state": {"method": "r²SCAN", "program": "our DFT code", "energy_above_hull_meV_per_atom": 10, "band_gap_eV": 0.0, "magnetic_order_without_the_4f_moments_of_Nd_and_Tb": "antiferromagnetic", "kind_of_order_is_decided_in_this_method": false}, "notes_on_the_results": {"notes": ["The remaining notes are on the crystal's structure and ground state.", "The magnetic order is undecided, since the lowest states are too close to rank with confidence."]}, "run_times": {"this_property": ["Our DFT code, HSE06 single point with band energies (24 atoms, 45 k-points, bands at 13 k-points, spin-polarised): 79 min on 16 vCPUs (Intel Xeon).", "Our DFT code, HSE06 single point with band energies (24 atoms, 45 k-points, bands at 13 k-points, spin-polarised): 49 min on 32 vCPUs (Intel Xeon).", "Our DFT code, PBEsol+U single point, 2 runs (24 atoms, 9 k-points, spin-polarised): 26 s to 3.4 min each on 4 vCPUs (Intel Xeon).", "Our DFT code, PBEsol+U search for the lowest filling of the orbitals (24 atoms, 9 k-points, spin-polarised, light settings): 2.9 min on 4 vCPUs (Intel Xeon).", "Together these used 48 vCPU-hours."]}}